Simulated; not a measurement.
{"formula": "TiW3N4", "space_group": "Pm-3m", "property": "Bader charges", "method": {"name": "r²SCAN, with Bader's analysis of the density", "program": "our DFT code", "known_error": "In our tests on over 100 crystals, our DFT code's and VASP's mean charges of an element differed by 0.01 e in the median, and by about 0.3 e at most, in perchlorates, where our DFT code's match a calculation with all the electrons."}, "notes": ["A Bader charge is not an oxidation state: in a salt it's usually smaller, and in an alloy it also counts how the atoms share the space.", "Our own script averages the atoms' charges, and gives any maximum of the density on a bond between two like atoms of a non-metal or metalloid to those atoms.", "Electrons between the atoms, as in an electride, count as an atom's unless the density has a maximum there.", "The values leave out spin–orbit coupling."], "values": {"mean_charges_e": {"Ti": 1.76, "W": 1.77, "N": -1.77}, "mean_basin_volumes_Å3": {"Ti": 7.8, "W": 11.1, "N": 9.6}}, "structure": {"cell": {"a": 4.305}, "sites": [["Ti", "1a", 0, 0, 0], ["W", "3c", 0, 0.5, 0.5], ["N", "1b", 0.5, 0.5, 0.5], ["N", "3d", 0.5, 0, 0]], "relaxed_in": "r²SCAN", "starting_structure": "an ordered model of a disordered alloy, made by putting other elements into a structure from the Materials Project or the Crystallography Open Database and relaxing it with the learned potential PET-OMat"}, "ground_state": {"method": "r²SCAN", "program": "our DFT code", "energy_above_hull_meV_per_atom": 534, "magnetic_order": "none"}, "run_times": {"this_property": ["Our DFT code, r²SCAN single point with Bader charges (8 atoms, 1,024 k-points): 9 s on 4 vCPUs (AMD EPYC)."]}}